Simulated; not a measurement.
{"formula": "Ba2CrNpO6", "space_group": "Fm-3m", "property": "orbital make-up of the electronic states", "method": {"name": "r²SCAN+U (U = 1 eV on Cr and 1 eV on Np), with Löwdin's projections of the states", "program": "dft", "known_error": "We haven't tested it with a U on an f shell, and without a U another choice of orbitals often changes a share by 10 to 60% of itself, and typically moves a centre by 0.1 eV, or by 0.3 for an early metal's d and 0.7 for a metal's p."}, "notes": ["The DFT code projects the states on free atoms' orbitals, made orthogonal by Löwdin's method, and our own script averages over energy, so counts and shares are approximate.", "A shell's centre is the mean energy of the middle 80% of its filled states, over all its element's atoms, and its marks are the means around their 10% and 90% points. Its count includes its share of the bonds, so a formally empty shell has one too.", "What a shell has below the lowest energy that is counted, as in the 2s bands of N, O and F, is left out, so its count can be short.", "Energies are from the valence-band top, and states are counted down to −12 eV, or −17 for Ba 5p. A shell may have gaps between its marks, so its centre is a mean and needn't be a level. Weight in a distant band can pull a mark far out, and the centre too.", "The U lowers the filled states of the shell that it acts on and raises the empty ones, so these figures depend on its size.", "In reality the 5f states of Np are much changed by spin–orbit coupling and by correlation, which are left out, so their figures are only a rough guide.", "The shares of the highest filled and the lowest empty state are means over any states that are degenerate with them. Those within 0.3 eV can differ, since a flatter band nearby can outweigh that state.", "The rest of the states lies in shells that aren't named, such as most elements' outer s, or in no orbital, as between the atoms. Most metals' empty p shells aren't projected on, so their neighbours' counts and shares take in part of that weight.", "The empty d shell of Ba is projected on for the shares, and not for the counts.", "The d shells of Ba and Np are wide enough to take in part of the neighbours' states, so their weight in the filled states can be too high.", "These states are calculated without spin–orbit coupling, which would split Ba 5p.", "The remaining notes are on the crystal's structure and ground state.", "The ground state's moments on neptunium are the spins alone, without the orbital moments that spin–orbit coupling brings. The real moments on neptunium, and their order, may be quite different, or they may vanish.", "In our tests on oxides, the gap in r²SCAN with a U missed measured ones by 0.5 eV on average, and was about as often too wide as too narrow.", "With spin–orbit coupling a gap in r²SCAN+U is usually too narrow, so it needn't be nearer the real one than the gap without.", "r²SCAN+U can choose the wrong magnetic order, or give one to a crystal that really has none."], "caution": "The crystal's structure or ground state is in some doubt; see the notes after the results.", "structure": {"cell": {"a": 8.305}, "sites": [["Ba", "8c", 0.25, 0.25, 0.25], ["Cr", "4a", 0, 0, 0], ["Np", "4b", 0.5, 0.5, 0.5], ["O", "24e", 0.2427, 0, 0]], "relaxed_in": "r²SCAN+U (U = 1 eV on Cr and 1 eV on Np)", "starting_structure": "a calculated one from the Alexandria database"}, "values": {"filled_shells": {"Ba 5p": {"electrons_per_atom": 5.9, "centre_eV": -11.96, "lower_mark_eV": -12.2, "upper_mark_eV": -10.8}, "Cr 3d": {"electrons_per_atom": 4.1, "centre_eV": -2.65, "lower_mark_eV": -4.8, "upper_mark_eV": -0.8}, "Np 6d": {"electrons_per_atom": 1.7, "centre_eV": -4.11, "lower_mark_eV": -5.4, "upper_mark_eV": -2.8}, "Np 5f": {"electrons_per_atom": 3.6, "centre_eV": -2.06, "lower_mark_eV": -3.8, "upper_mark_eV": -0.3}, "O 2p": {"electrons_per_atom": 4.9, "centre_eV": -3.25, "lower_mark_eV": -4.9, "upper_mark_eV": -1.7}}, "shares_within_0.3_eV_of_the_valence_band_top_percent": {"Np 5f": 69, "O 2p": 27, "Ba 5d": 2, "the rest": 1}, "shares_within_0.3_eV_of_the_conduction_band_bottom_percent": {"Np 5f": 80, "O 2p": 10, "Cr 3d": 6, "Ba 5d": 1, "the rest": 3}, "shares_of_the_highest_filled_state_percent": {"Np 5f": 62, "O 2p": 37, "the rest": 1}, "shares_of_the_lowest_empty_state_percent": {"Np 5f": 78, "Cr 3d": 12, "O 2p": 6, "Ba 5d": 2, "the rest": 2}, "other_spins_edge_below_the_valence_band_top_eV": 0.55, "other_spins_edge_above_the_conduction_band_bottom_eV": 0.72, "top_and_bottom_have_opposite_spins": false}, "ground_state": {"method": "r²SCAN+U", "program": "dft", "energy_above_hull_meV_per_atom": 0, "magnetic_order": "ferrimagnetic"}, "notes_on_the_results": {"notes": ["The highest energy at which Ba 5p holds most of the states is −11.71 eV, and the next band begins 5.80 eV above that.", "The remaining notes are on the crystal's structure and ground state.", "An order of the f orbitals strains the crystal by up to 0.4%, which is averaged out in the structure that is given.", "The electrons with a U may settle in several states, and this is the lowest that a search found in this cell."]}, "run_times": {"this_property": ["r²SCAN+U single point with density of states, 2 runs (10 atoms, 6×6×6 k-mesh, 14×14×14 k-mesh for the density of states, spin-polarised): 24 to 31 s each on 16 vCPUs (AMD EPYC).", "Of these, the runs added for the analysis of the shells (methods run: r²SCAN+U) used 8.3 vCPU-minutes.", "Of these, the runs added for the analysis of the band edges (methods run: r²SCAN+U) used 6.4 vCPU-minutes.", "A calculation may also rest on runs that weren't added for it."]}}